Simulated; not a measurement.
{"formula": "V2C", "space_group": "P-3m1", "property": "a calculation that gave no result", "of": {"calculation": "a search for hops in a learned potential", "settings": {"ion": "V", "by": "interstitial"}}, "method": {"name": "a search for hops in a learned potential, for the crystal as relaxed in r²SCAN", "program": "UPET 0.3.1, and the DFT code"}, "notes": ["The remaining notes are on the crystal's structure and ground state.", "A real form can lie above another if it is made at high pressure or temperature. DFT can also misrank two forms, as r²SCAN puts rutile above anatase, and hcp Co above bcc."], "caution": "The crystal's structure or ground state is in some doubt; see the notes after the results.", "structure": {"cell": {"a": 2.877, "c": 4.502}, "sites": [["V", "2d", "1/3", "2/3", 0.2543], ["C", "1a", 0, 0, 0]], "relaxed_in": "r²SCAN", "starting_structure": "a calculated one from the Materials Project"}, "ground_state": {"method": "r²SCAN", "program": "dft", "energy_above_hull_meV_per_atom": 12, "magnetic_order": "none"}, "notes_on_the_results": {"notes": ["No barrier is given for interstitial V, since the search in the learned potential failed to reach the saddle of a hop that may decide the barrier, and a second search, in PET-OMat, gave no sound path either. So DFT had no sound path to calculate. The search ran in the learned potential PET-MAD, in a supercell of 54 atoms that repeats every 8.6 Å, with the crystal's lattice held. The interstitial and its saddles were then relaxed again in a cell of 324 atoms (14.9 Å), whose energies are given. The interstitial is at (0.00, 0.00, 0.50), with 2 C at 2.21 Å and 6 V at 2.21 Å. Energies are counted from the interstitial's lowest form. The lowest hops are one in which 2 atoms move together, by 2.00 and 1.99 Å, with its saddle at 1.29 eV; one in which 2 atoms move together, by 3.78 and 1.99 Å, at 3.75 eV; one of 4.50 Å along c, at 3.91 eV. Of 13 candidate hops, 3 were followed to a saddle. As the potential relaxes them, without DFT, the hops that it followed to a saddle cross the crystal in the ab plane at 1.29 eV, which is at best an upper limit. That figure doesn't count as a value. Halfway along, and roughly relaxed by the potential in the smaller cell, one hop whose saddle wasn't reached lies at −0.11 eV (under the lowest form that was found). The search broke down there, so that is no result. Its band had its highest image at 24.58 eV when given up, which is no result either. The search was then repeated with PET-OMat as the potential. As the potential relaxes them, without DFT, the hops that it followed to a saddle cross the crystal in the ab plane at 1.74 eV, which is at best an upper limit. That figure doesn't count as a value. Halfway along, and roughly relaxed by the potential in the smaller cell, one hop whose saddle wasn't reached lies at 0.31 eV. The search broke down there, so that is no result. Its band had its highest image at 33.09 eV when given up, which is no result either. Every barrier, place, length and energy here, but the perfect crystal's, comes from structures that the learned potential relaxed and DFT didn't. Fixed settings of the search for hops, unless a run says otherwise: BFGS relaxes the defect's forms to 0.015 eV/Å or for 150 steps, whichever comes first. Each hop is first relaxed halfway along, in up to 5 of the roomiest ways past the atoms in between. Only hops that may bear on a barrier, and a few more, get a band, by one of those ways. Another way gets one only if its middle lies below that band's top, so a lower way can be missed. A band starts with 5 to 9 images between its ends, and has springs of 1 eV/Å² and the improved tangent. FIRE moves it to 0.3 eV/Å or for 25 steps, and then, with its top image climbing and looser limits for the others, to 0.04 eV/Å or for 80 steps. A band that passes a resting place is split there. A top image that hasn't settled is then moved on its own, by BFGS. A hop is given up if its ends relax to other places, if over 0.12 eV/Å is left on its top image, or if an atom jumps over 2.2 Å between images. In a larger cell BFGS relaxes each form and saddle to 0.01 eV/Å or for 110 steps, with a saddle kept from moving along its band. Any band still running 120 minutes into the search is stopped, and so is any relaxation at 180 minutes. Within one search, any second potential only recalculates the energies, with no atom moved, and its figures aren't given here.", "The remaining notes are on the crystal's structure and ground state.", "The crystal lies 12 meV per atom above another structure of this formula, one built by analogy with a form of Nb₂C, in space group Pnma."]}, "run_times": {"this_calculation": ["The learned potential PET-MAD, relaxations and nudged elastic bands for an interstitial's hops, then single points of the smaller cell in PET-OMat (55 atoms, at least 3 paths, minima and saddles relaxed again with 325 atoms): 28 min on 16 vCPUs (AMD EPYC).", "The learned potential PET-OMat, relaxations and nudged elastic bands for an interstitial's hops, then single points of the smaller cell in PET-MAD (55 atoms, at least 2 paths, minima and saddles relaxed again with 325 atoms): 42 min on 16 vCPUs (AMD EPYC).", "Together these used 19 vCPU-hours."]}}